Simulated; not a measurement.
{"material": "amorphous Al₆₇Y₃₃ oxide", "nominal_atomic_percent": {"Al": 26.8, "O": 60.0, "Y": 13.2}, "how_its_cells_were_made": "The learned potential PET-MAD-S 1.6 cooled 6 melts of about 100 atoms (starting temperature 3500 to 3900 K) at 78 to 85 K/ps, with its pressure corrected to DFT's, to 45% of their starting temperature, and then to 300 K in a few ps. VASP, in r²SCAN+rVV10 without spin, then relaxed each glass's atoms and volume at 0 K. Springs kept the hot anions from pairing. So fast a quench leaves more disorder than a real glass has, and the composition may really crystallise or unmix.", "cell": "Number 3 of 6. One cell's values scatter about the glass's.", "atoms_in_the_cell": {"Al": 27, "O": 60, "Y": 13}, "structure": {"method": "A learned potential's quench, last relaxed in r²SCAN+rVV10 by our DFT code.", "cubic_cell_side_angstrom": 10.67, "positions_angstrom": {"Al": [[9.65, 0.21, 2.93], [9.73, 1.01, 7.44], [2.69, 0.81, 9.61], [0.52, 5.4, 9.36], [6.21, 1.12, 3.66], [3.74, 1.78, 1.61], [9.23, 7.11, 0.98], [5.32, 9.47, 4.54], [5.86, 6.61, 0.01], [8.23, 10.0, 5.24], [5.61, 4.73, 5.39], [7.41, 3.2, 7.65], [4.12, 7.28, 2.22], [3.9, 7.42, 5.38], [0.84, 6.55, 6.2], [8.16, 4.83, 10.12], [1.47, 6.89, 0.96], [7.13, 9.62, 1.61], [0.99, 1.11, 5.0], [10.02, 2.51, 9.94], [0.8, 3.41, 1.52], [3.91, 2.02, 4.88], [7.44, 9.09, 9.64], [9.53, 8.58, 7.6], [3.02, 6.59, 9.02], [10.53, 5.76, 3.32], [8.94, 5.64, 7.19]], "O": [[4.52, 1.63, 3.12], [7.06, 2.52, 2.9], [8.75, 2.36, 6.91], [6.53, 7.56, 9.41], [1.55, 4.93, 5.7], [1.49, 10.24, 9.32], [2.85, 8.03, 1.25], [10.13, 1.42, 4.14], [6.7, 9.8, 8.12], [1.2, 4.91, 0.51], [9.16, 8.94, 9.27], [4.01, 5.53, 2.29], [4.45, 3.78, 4.47], [7.87, 4.78, 8.35], [9.04, 6.27, 2.54], [5.12, 0.55, 5.1], [1.41, 6.42, 2.77], [5.45, 7.83, 1.22], [2.18, 2.31, 4.56], [9.25, 9.38, 3.93], [4.95, 6.21, 6.11], [0.67, 1.35, 6.76], [6.12, 10.09, 2.97], [0.15, 4.05, 3.05], [1.67, 10.17, 5.01], [6.39, 10.19, 0.06], [2.52, 3.04, 1.79], [8.77, 4.99, 5.59], [6.48, 3.46, 6.2], [4.43, 8.97, 6.09], [4.99, 2.78, 0.74], [8.51, 3.2, 10.57], [8.0, 8.34, 0.83], [3.74, 2.17, 6.66], [3.92, 0.0, 8.63], [9.49, 5.94, 10.31], [10.59, 5.88, 7.66], [4.32, 6.01, 10.09], [6.9, 8.78, 5.22], [4.4, 8.03, 3.79], [9.18, 10.13, 6.72], [10.41, 6.86, 4.74], [2.42, 5.04, 8.54], [2.59, 2.47, 9.31], [0.09, 3.69, 8.94], [0.06, 7.96, 1.16], [9.6, 0.99, 9.19], [8.42, 0.26, 1.63], [0.49, 8.24, 7.1], [1.49, 6.95, 9.83], [6.83, 5.26, 0.52], [0.47, 10.31, 2.24], [6.59, 5.41, 4.07], [7.59, 0.87, 4.79], [3.38, 0.44, 0.56], [2.23, 7.48, 5.53], [8.35, 7.33, 6.96], [3.72, 8.04, 8.41], [0.17, 2.03, 0.71], [6.52, 2.2, 8.77]], "Y": [[10.56, 10.09, 0.09], [2.45, 4.46, 3.77], [8.54, 2.94, 4.71], [8.14, 6.91, 4.52], [3.29, 4.09, 10.5], [6.93, 1.74, 0.21], [1.88, 3.28, 7.27], [2.28, 9.47, 7.14], [5.83, 4.27, 2.4], [5.41, 0.88, 7.38], [6.01, 7.93, 7.33], [4.2, 9.21, 10.39], [0.9, 8.66, 3.62]]}}, "density": {"method": "The volume that VASP's r²SCAN+rVV10 gave after the learned potential's quench.", "known_error": "It was 4% from the measured density (root mean square) in 45 oxide glasses and dense films.", "g_per_cm3": 3.89}, "thermal_conductivity": {"method": "Calculated by the harmonic theory of Allen and Feldman, in r²SCAN+rVV10 without spin, by our plane-wave PAW DFT code. That relaxed the cell's atoms again at its volume, to 0.003 eV/Å, and found its force constants by perturbation theory, at 500 eV and Γ. They were interpolated to 4×4×4 wavevectors, with the long-ranged forces of the Born charges. A mode's diffusivity sums its couplings to the others by the heat flux, and we gave that sum's delta function a Gaussian's standard deviation of 1.3 meV, which is four spacings of the lower half of the modes. The modes have Bose–Einstein statistics, and the structure is frozen at every temperature. Anharmonicity, the long free paths of sound waves, any electrons' heat and a film's interfaces are left out.", "known_error": "It usually reads low, and it failed its check on films. For about 55 bulk oxide glasses at room temperature, it gave a median 0.8 of the measured value, and 0.65 to 1.1 for eight in ten. About a quarter of those were measured as diffusivities, which we multiplied by our own heat capacities. For 19 oxide and nitride films the median was 0.8 too, but that range was 0.5 to 1.6, and it predicted the changes between one laboratory's films no better than assuming none. In–Zn and In–Ga–Zn oxides read 0.45 to 0.75, and no oxide of Hf or Zr could be checked. Other temperatures are nearly unchecked, and the cold values can be much lower still, as Si₃N₄'s was at 100 K.", "at_300_k_w_per_m_k": 1.0, "along_x_y_and_z_at_300_k_w_per_m_k": [1.0, 0.993, 1.0], "by_temperature_w_per_m_k": {"100 K": 0.445, "150 K": 0.651, "200 K": 0.805, "250 K": 0.917, "300 K": 1.0, "400 K": 1.11, "500 K": 1.17, "600 K": 1.2}}, "dielectric_response": {"method": "Perturbation theory in r²SCAN+rVV10 by our DFT code, on a shifted 2×2×2 mesh, with the ions' part from the harmonic modes at Γ. One soft mode can dominate that part in a cell.", "known_error": "These weren't themselves checked against measurements. In 356 oxide cells both constants were a median 2% above those of a method in VASP, whose static constant erred by about 25% against measured oxides. That one was 1.6 to 1.8 times too high for five of nine films with much La or Zr, and only 0.4 to 0.6 of the four highest measured constants, those of Nb₂O₅, SrTa₂O₆, LaLuO₃ and a bismuth borate.", "electronic_dielectric_constant": 3.17, "static_dielectric_constant": 11.4, "mean_born_charges_e": {"Al": 2.69, "O": -2.0, "Y": 3.66}}, "run_times": ["r²SCAN+rVV10 relaxation, perturbation theory with a field and Allen–Feldman sums in our DFT code (100 atoms): 313 s on 16 vCPUs (AMD EPYC)."]}